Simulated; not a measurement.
{"formula": "CrCoAs2", "space_group": "Pmn2_1", "property": "electric field gradients and quadrupole couplings", "method": {"name": "r²SCAN", "program": "dft", "known_error": "In our tests on 74 crystals, none a known magnet or with a U, 83 quadrupole couplings lay typically 10% from the measured ones, but small ones can be far off, and in four salts with nearly degenerate d orbitals Fe's Mössbauer splittings were mostly 1.6 to 3 times too large."}, "notes": ["The gradients are for atoms at rest. Vzz is the tensor's principal value of largest size. A coupling is the size of eQVzz/h, for the isotope's tabulated quadrupole moment Q (Stone, IAEA, INDC(NDS)-0833, 2021). A site's number counts its element's sites in the structure's order.", "The gradients are those of the magnetic state, whose order, uneven filling of the orbitals or slight distortion can give a site a gradient or an asymmetry that the structure's symmetry forbids. Where it makes a site's atoms differ, the largest is given. An NQR line leaves out the hyperfine field of that order, which would split it.", "The remaining notes are on the crystal's structure and ground state.", "r²SCAN puts the magnetic metals Cr, Fe and Co too low in energy beside many of their compounds, so one that has been made can seem unstable, most of all where that element is among its competing phases.", "r²SCAN can give a metal moments that are too large, or that the real one lacks, and can choose the wrong order."], "caution": "Some of these results are doubtful; see the notes after them.", "values": {"sites": {"Cr": {"Vzz_1e21_V_per_m2": -1.89, "asymmetry": 0.31, "isotope": "53Cr", "quadrupole_coupling_size_MHz": 6.86, "highest_NQR_line_MHz": 3.48}, "Co": {"Vzz_1e21_V_per_m2": 1.9, "asymmetry": 0.8, "isotope": "59Co", "quadrupole_coupling_size_MHz": 19.3, "highest_NQR_line_MHz": 3.85}, "As1": {"Vzz_1e21_V_per_m2": 6.67, "asymmetry": 0.24, "Vzz_axis": "at 51° to its shortest bond (to Co)", "isotope": "75As", "quadrupole_coupling_size_MHz": 50.2, "highest_NQR_line_MHz": 25.3}, "As2": {"Vzz_1e21_V_per_m2": 14.8, "asymmetry": 0.5, "Vzz_axis": "at 49° to its shortest bond (to Co)", "isotope": "75As", "quadrupole_coupling_size_MHz": 112, "highest_NQR_line_MHz": 58.1}}}, "structure": {"cell": {"a": 3.671, "b": 5.265, "c": 6.255}, "sites": [["Cr", "2a", 0, 0.2457, 0], ["Co", "2a", 0, 0.7474, 0.0396], ["As", "2a", 0, 0.0372, 0.3587], ["As", "2a", 0, 0.5092, 0.6788]], "relaxed_in": "r²SCAN", "starting_structure": "a calculated one from the Open Quantum Materials Database"}, "ground_state": {"method": "r²SCAN", "program": "dft", "energy_above_hull_meV_per_atom": 48, "magnetic_order": "ferromagnetic"}, "notes_on_the_results": {"notes": ["By Löwdin's projections, As1's p orbital along the axis of Vzz holds 1.21 electrons, and the two across it 1.27 each on average; As2's p orbital along the axis of Vzz holds 1.13 electrons, and the two across it 1.30 each on average. These counts move charge from anions to cations, so they compare only between sites with like neighbours, and to about 0.03 electron. In our tests an imbalance of under 0.2 electron followed the gradient poorly.", "At Cr and Co, a coarser mesh of k-points may change the gradient by up to a quarter, or by 0.04 × 10²¹ V/m² where it is small."]}, "run_times": {"this_property": ["r²SCAN single point with electric field gradients, 2 runs (8 atoms, spin-polarised): 1.7 min (1,512 k-points) and 3.0 min (3,168 k-points) on 16 vCPUs (AMD EPYC).", "r²SCAN single point (8 atoms, 700 k-points, spin-polarised): 64 s on 16 vCPUs (AMD EPYC).", "Together these used 93 vCPU-minutes."]}}